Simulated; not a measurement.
{"formula": "K2ZnNp3O12", "space_group": "C2/m", "property": "effective masses", "method": {"name": "r²SCAN without spin–orbit coupling or phonons, as the bare bands' conductivity masses, averaged over each edge's carriers at 300 K", "program": "The DFT code and BoltzTraP2 26.3.1"}, "notes": ["A carrier's mass is the harmonic mean over directions.", "The distance to the next band is the least at one k-point, among the states within 0.1 eV of the edge.", "A density-of-states mass is that of one band with both spins which would hold as many carriers.", "The moments are held in their order, which a real crystal may have lost at 300 K. Another order, even of nearly the same energy, can halve or double a heavy mass.", "Values are capped at 50 mₑ. A heavier mass is only rough, and the interpolation's noise can make it far too light.", "In reality an actinide's 5f bands are much changed by spin–orbit coupling and by correlation, which are left out, so the figures for any edge that is made of them are only a rough guide.", "Coordinates of k are in the reciprocal axes of the conventional cell.", "The remaining notes are on the crystal's structure and ground state.", "A partly filled 5f shell has several states in r²SCAN, and a calculation can end in one that is up to 0.1 eV per atom above the lowest, with another gap and another ranking of the magnetic orders. An order of the 5f electrons can distort a crystal far more here than it really does: in our tests it strained a cubic one by 3.5%.", "The ground state's moments on neptunium are the spins alone, without the orbital moments that spin–orbit coupling brings. The real moments on neptunium, and their order, may be quite different, or they may vanish.", "r²SCAN puts the filled 5f levels of neptunium too high and the empty ones too low, so the real gap may be much wider than r²SCAN's, as it was by 1.5 to 2 eV in our tests of three dioxides.", "The ground state's two gaps alone don't show whether spin–orbit coupling has inverted the bands.", "With spin–orbit coupling a gap in r²SCAN is usually too narrow, unless the bands are inverted, so it needn't be nearer the real one than the gap without.", "r²SCAN can choose the wrong magnetic order, or give one to a crystal that really has none."], "caution": "Some of these results are doubtful; see the notes after them.", "values": {"electron_mass_mₑ": "over 50", "electron_masses_by_direction_mₑ": {"along b": 21, "normal to the ab plane": "over 50", "along a": "over 50"}, "electron_density_of_states_mass_mₑ": 27, "effective_density_of_conduction_states_at_300_K_per_cm3": 3.6e+21, "conduction_bottom_at": "Γ", "distance_to_the_next_conduction_band_of_its_spin_eV": 0.0, "distance_to_the_conduction_bottom_of_the_other_spin_eV": 0.01, "hole_mass_mₑ": "over 50", "hole_masses_by_direction_mₑ": {"at 22° from the normal to the ab plane": "over 50", "along b": "over 50", "along [10−1]": "over 50"}, "hole_density_of_states_mass_mₑ": 22, "effective_density_of_valence_states_at_300_K_per_cm3": 2.5e+21, "valence_top_at": "zone-boundary point k = (0, 0, 0.5)", "distance_to_the_next_valence_band_of_its_spin_eV": 0.55, "distance_to_the_valence_top_of_the_other_spin_eV": 0.46}, "structure": {"cell": {"a": 12.605, "b": 7.921, "c": 7.338, "beta": 120.72}, "sites": [["K", "4i", 0.3192, 0, 0.488], ["Zn", "2a", 0, 0, 0], ["Np", "2c", 0, 0, 0.5], ["Np", "4e", 0.25, 0.25, 0], ["O", "4i", 0.0614, 0, 0.3148], ["O", "4i", 0.316, 0, 0.0743], ["O", "8j", 0.1307, 0.1874, 0.0645], ["O", "8j", 0.1322, 0.1956, 0.6827]], "relaxed_in": "r²SCAN", "starting_structure": "a calculated one from the Alexandria database"}, "ground_state": {"method": "r²SCAN", "program": "dft", "energy_above_hull_meV_per_atom": 76, "magnetic_order": "ferromagnetic", "kind_of_order_is_decided_in_this_method": false}, "notes_on_the_results": {"notes": ["Electrons, whose edge lies at Γ: 21.3 mₑ along b, 2400 normal to the ab plane and 8400 along a, with a harmonic mean of 63. Their density-of-states mass, that of one band with both spins which would hold as many carriers as all their valleys do, is 27.2 mₑ. At the edge's own wavevector, the next band of its spin lies 0.07 eV higher. Among the states within 0.1 eV of the edge, that vertical distance falls to zero. The other spin's edge lies about 0.01 eV higher.", "Holes, whose edge lies at the zone-boundary point k = (0, 0, 0.5): 1000 mₑ at 22° from the normal to the ab plane, 2600 along b and 22000 along [10−1], with a harmonic mean of 2100. Their density-of-states mass, that of one band with both spins which would hold as many carriers as all their valleys do, is 21.7 mₑ. At the edge's own wavevector, the next band of its spin lies 0.75 eV lower. Among the states within 0.1 eV of the edge, that vertical distance falls to about 0.55 eV. The other spin's edge lies about 0.46 eV lower.", "HSE06 puts the conduction bottom at zone-boundary point k = (1, 0, −0.5), so the electrons' masses may differ from these.", "HSE06 puts the valence top at Γ, so the holes' masses may differ from these.", "The gap of these bands, 0.66 eV, is well under HSE06's, 2.84, so their edges may be other states than the real ones, or have other shapes.", "The remaining notes are on the crystal's structure and ground state.", "The crystal's relaxation began in space group R-3m with 18 atoms in the primitive cell, and didn't keep that symmetry.", "The magnetic order is undecided, since the lowest states are too close to rank with confidence."], "on_the_method": {"known_error": "We have no test on magnets or on bands as narrow as its electrons' and holes', whose masses depend strongly on the functional, and whose real carriers often hop as small polarons."}}, "run_times": {"this_property": ["r²SCAN single point with band energies, 4 runs (18 atoms, 196 k-points, spin-polarised): from 56 s (bands at 36 k-points) to 2.0 min (bands at 320 k-points) on 16 vCPUs (Intel Xeon), summing to 5.5 min.", "BoltzTraP2, band interpolation and Boltzmann transport (18 atoms, 8 bands, 55 irreducible k-points): 4 s on 4 vCPUs (AMD EPYC).", "Together these used 89 vCPU-minutes."]}}